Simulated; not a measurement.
{"formula": "GdDyZn2As2O2", "space_group": "P4mm", "property": "band gap", "method": {"name": "HSE06, without phonons or spin–orbit coupling", "program": "our DFT code", "known_error": "In our tests on six semiconductors with 4f electrons in the core, HSE06's gap was narrower than the measured one, mostly an edge of absorption, by 0.35 eV on average and by up to 0.6."}, "notes": ["Whether the gap is direct is judged in the zone of the magnetic cell, which is twice as large as the crystal's primitive cell and folds its bands.", "Real 4f levels can lie within the gap, and absorb light below it.", "HSE06 with spin–orbit coupling isn't set up here for magnets.", "The remaining notes are on the crystal's structure and ground state.", "Dy is calculated as trivalent, with its 4f electrons held in the core, so their moment and levels are left out. Its PAW file is pslibrary's, regenerated with an added f projector that was set by agreement with VASP.", "r²SCAN can choose the wrong magnetic order, or give one to a crystal that really has none."], "values": {"band_gap_eV": 1.75, "gap_type": "direct", "least_direct_gap_eV": 1.75, "band_gap_with_spin_orbit_eV": null}, "structure": {"cell": {"a": 3.948, "c": 8.89}, "sites": [["Gd", "1a", 0, 0, 0], ["Dy", "1b", 0.5, 0.5, 0.2485], ["Zn", "2c", 0.5, 0, 0.6254], ["As", "1a", 0, 0, 0.4463], ["As", "1b", 0.5, 0.5, 0.8053], ["O", "2c", 0.5, 0, 0.1285]], "relaxed_in": "r²SCAN", "starting_structure": "a calculated one from the Open Quantum Materials Database"}, "ground_state": {"method": "r²SCAN", "program": "our DFT code", "energy_above_hull_meV_per_atom": 1, "band_gap_eV": 1.49, "magnetic_order_without_the_4f_moments_of_Dy": "antiferromagnetic"}, "run_times": {"this_property": ["Our DFT code, HSE06 single point with band energies (16 atoms, 32 k-points, bands at 1 k-point, spin-polarised): 3.5 min on 16 vCPUs (Intel Xeon).", "Our DFT code, PBEsol+U single point (16 atoms, 8 k-points, spin-polarised): 21 s on 4 vCPUs (Intel Xeon).", "Our DFT code, HSE06 single point (16 atoms, 32 k-points, spin-polarised): 81 s on 16 vCPUs (AMD EPYC).", "Together these used 78 vCPU-minutes."]}}